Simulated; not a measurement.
{"formula": "TeF4", "space_group": "P2_12_12_1", "property": "Seebeck coefficient against doping and temperature", "of": {"carriers": "holes"}, "method": {"name": "Boltzmann equation at a constant relaxation time, on HSE06's bands with spin–orbit coupling, as our own script fitted them to its levels and r²SCAN's", "program": "The DFT code and BoltzTraP2 26.3.1", "known_error": "In our only tests with gaps over 1 eV in r²SCAN, on three oxides and TiCoSb, whose gaps reach 2.2 eV, it fell short of all 14 measured coefficients, typically by a third. Our checks add no k-points between the lines that a note describes, so a value can occasionally be off by several times what they show, above all where many bands cross near an edge, as in a supercell."}, "notes": ["Each mass is that of one parabolic band with as many holes and the same conductivity or Seebeck coefficient.", "The values without an axis are for grains of all orientations side by side.", "While one sign of carrier conducts, the coefficient depends on how the relaxation time changes with energy, and not on its length. The second set of values has scattering in proportion to the density of states, which in doped crystals missed measurements by more, nearly always falling short, and sometimes had the wrong sign.", "Doping only moves the Fermi level in the static crystal's bands, which is crude at 10²¹ per cm³. Phonon drag and polarons are left out, and whether the crystal can be so doped or so heated isn't calculated.", "The remaining notes are on the crystal's structure and ground state.", "The gap of a halide in r²SCAN+rVV10 is typically 25 to 35% too narrow, by our tests.", "With spin–orbit coupling a gap in r²SCAN+rVV10 is usually too narrow, so it needn't be nearer the real one than the gap without."], "caution": "Some of these results are doubtful; see the notes after them.", "structure": {"cell": {"a": 4.894, "b": 6.444, "c": 8.974}, "sites": [["Te", "4a", 0.1484, -0.0064, 0.3707], ["F", "4a", 0.1214, 0.678, 0.252], ["F", "4a", 0.0099, 0.1161, 0.9391], ["F", "4a", 0.1641, 0.974, 0.6913], ["F", "4a", 0.2113, 0.745, 0.926]], "relaxed_in": "r²SCAN+rVV10", "starting_structure": "a measured one from the Crystallography Open Database"}, "values": {"net_doping_per_cm3": [1e+18, 1e+19, 1e+20, 1e+21], "seebeck_coefficient_microvolt_per_K": {"300 K": [638, 440, 250, 96], "600 K": [732, 534, 337, 152], "900 K": [775, 577, 379, 186]}, "seebeck_coefficient_with_scattering_by_density_of_states_microvolt_per_K": {"300 K": [565, 368, 184, 61], "600 K": [677, 479, 286, 124], "900 K": [740, 542, 346, 167]}, "seebeck_coefficient_by_axis_microvolt_per_K": {"a": {"300 K": [640, 443, 252, 88], "600 K": [722, 524, 327, 137], "900 K": [757, 559, 360, 164]}, "b": {"300 K": [646, 449, 258, 106], "600 K": [745, 546, 350, 164], "900 K": [788, 590, 392, 198]}, "c": {"300 K": [611, 413, 220, 57], "600 K": [687, 488, 291, 104], "900 K": [724, 526, 328, 132]}}, "conductivity_over_relaxation_time_1e18_per_ohm_m_s": {"300 K": [0.015, 0.15, 1.5, 13], "600 K": [0.013, 0.13, 1.3, 12], "900 K": [0.012, 0.12, 1.2, 11]}, "conductivity_over_relaxation_time_by_axis_1e18_per_ohm_m_s": {"a": {"300 K": [0.0084, 0.083, 0.83, 7.3], "600 K": [0.0071, 0.071, 0.7, 6.3], "900 K": [0.006, 0.06, 0.6, 5.4]}, "b": {"300 K": [0.028, 0.28, 2.8, 26], "600 K": [0.026, 0.26, 2.6, 26], "900 K": [0.025, 0.25, 2.5, 25]}, "c": {"300 K": [0.0092, 0.092, 0.87, 5.4], "600 K": [0.006, 0.06, 0.58, 4.2], "900 K": [0.0043, 0.043, 0.42, 3.4]}}, "fermi_level_below_the_valence_band_top_eV": {"300 K": [-0.12, -0.06, 0.0, 0.11], "600 K": [-0.31, -0.19, -0.07, 0.08], "900 K": [-0.52, -0.34, -0.16, 0.05]}, "conductivity_mass_in_electron_masses": {"300 K": [1.9, 1.9, 1.9, 2.2], "600 K": [2.1, 2.1, 2.2, 2.3], "900 K": [2.4, 2.4, 2.4, 2.5]}, "seebeck_mass_in_electron_masses": {"300 K": [3.1, 3.1, 3.1, 3.4], "600 K": [3.2, 3.2, 3.2, 3.1], "900 K": [3.0, 3.0, 3.0, 2.8]}, "highest_power_factor_over_relaxation_time_1e10_W_per_m_K2_s": {"300 K": 13, "600 K": 28, "900 K": 39}, "doping_at_that_power_factor_per_cm3": {"300 K": 5e+20, "600 K": 9e+20, "900 K": 1e+21}, "seebeck_coefficient_at_that_power_factor_microvolt_per_K": {"300 K": 133, "600 K": 161, "900 K": 186}, "gap_of_these_bands_eV": 5.71}, "ground_state": {"method": "r²SCAN+rVV10", "program": "dft", "energy_above_hull_meV_per_atom": 0, "magnetic_order": "none"}, "notes_on_the_results": {"notes": ["The bands are r²SCAN's, corrected by a fit to HSE06's own levels at 38 k-points. Near the edges the fit misses a point that is left out of it by about 1 meV, on average.", "The bands have a gap of 5.71 eV, against a gap of 4.82 eV in r²SCAN with spin–orbit coupling.", "Within 0.3 eV of their top, the valence bands have maxima at a point near k = (0.43, 0, 0) (2 valleys, in one spin–orbit branch) and at the zone-boundary point k = (0.5, 0, 0) (one valley, shared by 3 bands of one spin, 0.01 eV lower). Here k is in the reciprocal axes of the conventional cell. Valleys with a barrier of under 15 meV between them count as one. Where the coupling parts the spins, a valley that is named for a point may lie beside it. Where two bands cross, the interpolation can make the crossing look like a valley.", "The sums count the calculated bands' states within 1.2 eV of the band edges, with BoltzTraP2's limit on the Fermi function's argument (fd._FD_XMAX) set to 60. For the second set, our script finds the mean squared velocity at each energy in bins of 0.005 meV, on up to eight randomly shifted k-meshes.", "BoltzTraP2 interpolated the bands from 529 k-points that symmetry leaves distinct, and misses further points near the edges by about 1 meV. The crystal's lattice planes lie up to 9.0 Å apart, so each k-point near a band edge was put on a line of 12 across the zone, at right angles to those planes. As a check, the sums were repeated with lines of half as many, and with a Fourier series that is smoother from one line to the next, each time with other random shifts. That changes the given tables of Seebeck coefficients and conductivities by 2% or less, with a coefficient's size taken as at least 86 μV/K and at most 500.", "The highest power factor is sought among the dopings of 10¹⁷ to 10²¹ per cm³ that give the coefficient the carriers' own sign, and leave the Fermi level within 0.5 eV of the gap. At 900 K it is still rising at one of those limits.", "The remaining notes are on the crystal's structure and ground state.", "Its volume ends 12% smaller and its cell's a ends 9% shorter than in the measured structure from which it began. The calculation leaves out thermal and zero-point expansion."]}, "run_times": {"this_property": ["r²SCAN single point, 2 runs (20 atoms): 15 s (36 k-points) and 36 s (144 k-points) on 4 vCPUs (AMD EPYC).", "r²SCAN single point with band energies (20 atoms, 36 k-points, bands at 72 k-points): 20 s on 16 vCPUs (AMD EPYC).", "r²SCAN single point with band energies, 2 runs (20 atoms, 36 k-points): 25 s (bands at 20 k-points) and 25 s (bands at 19 k-points) on 4 vCPUs (AMD EPYC).", "r²SCAN+SOC single point with band energies, 11 runs (20 atoms, 36 k-points): from 18 s (bands at 4 k-points) to 1.9 min (bands at 73 k-points) on 16 vCPUs, summing to 12 min.", "Gaussian-process model of a hybrid's correction to the bands, 3 runs: 2 s each on 4 vCPUs (Intel Xeon), summing to 6 s.", "HSE06+SOC single point with band energies, 4 runs (20 atoms, 18 k-points, light settings): from 2.2 min (bands at 6 k-points) to 3.1 min (bands at 9 k-points) on 32 vCPUs (AMD EPYC), summing to 11 min.", "BoltzTraP2, band interpolation and Boltzmann transport, 3 runs (20 atoms, 16 bands): from 33 s (325 irreducible k-points) to 34 s (529 irreducible k-points) on 4 vCPUs (AMD EPYC), summing to 1.7 min.", "BoltzTraP2, band interpolation and search for valleys (20 atoms, 16 bands, 171 irreducible k-points): 4 s on 4 vCPUs (AMD EPYC).", "Together these used 9.2 vCPU-hours."]}}